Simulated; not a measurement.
{"formula": "Hf3NiIr2ZnAl2", "space_group": "Amm2", "property": "plasma frequency and Fermi velocity", "method": {"name": "r²SCAN", "program": "The DFT code and BoltzTraP2 26.3.1", "known_error": "In our tests on 28 metals, its plasma frequencies missed the measured ones by 13% in the median and were mostly too high, most of all in the magnets Fe and FeSn, at 1.7 and 2.6 times the measured."}, "notes": ["BoltzTraP2 interpolated the bands from 240 irreducible k-points. The sums over the Fermi surface are at 300 K, without spin–orbit coupling. The plasma frequency is Drude's, unscreened. All electrons are taken to have one mean free path λ, which isn't calculated. Correlations that make electrons heavier are left out."], "values": {"plasma_frequency_eV": 3.32, "rms_fermi_velocity_1e5_m_per_s": 3.55, "resistivity_times_mean_free_path_1e-16_ohm_m2": 17.4, "lowest_plasma_frequency_eV": 2.02, "highest_plasma_frequency_eV": 4.83, "resistivity_times_mean_free_path_along_best_axis_1e-16_ohm_m2": 8.54, "resistivity_times_mean_free_path_along_worst_axis_1e-16_ohm_m2": 46.0}, "structure": {"cell": {"a": 3.317, "b": 12.338, "c": 7.186}, "sites": [["Hf", "2a", 0, 0, 0], ["Hf", "4d", 0, 0.196, 0.391], ["Ni", "2a", 0, 0, 0.5972], ["Ir", "4e", 0.5, 0.1701, 0.0889], ["Zn", "2b", 0.5, 0, 0.3379], ["Al", "4e", 0.5, 0.1242, 0.7202]], "relaxed_in": "r²SCAN", "starting_structure": "a calculated one from the Open Quantum Materials Database"}, "ground_state": {"method": "r²SCAN", "program": "dft", "energy_above_hull_meV_per_atom": 16, "magnetic_order": "none"}, "notes_on_the_results": {"notes": ["The plasma frequency is 4.83 eV along a, 2.39 along c and 2.02 along b, with a root mean square of 3.32. On their own k-mesh, these sums have 0.55 states per eV and atom at the Fermi level.", "The resistivity times λ is 8.54 × 10⁻¹⁶ Ω m² along a, 30.1 along c and 46.0 along b, with a harmonic mean of 17.4."]}, "run_times": {"this_property": ["r²SCAN single point with band energies (9 atoms, 288 k-points, bands at 96 k-points): 36 s on 4 vCPUs (AMD EPYC).", "r²SCAN single point with band energies, 2 runs (9 atoms, 288 k-points): 25 s (bands at 240 k-points) and 35 s (bands at 320 k-points) on 16 vCPUs (AMD EPYC).", "BoltzTraP2, band interpolation and Boltzmann transport, 2 runs (9 atoms, 6 bands): 4 s (96 irreducible k-points) and 5 s (240 irreducible k-points) on 4 vCPUs (AMD EPYC).", "Together these used 19 vCPU-minutes."]}}